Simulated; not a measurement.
{"fragment": "cyclo[C(CH3)(SiH2)CHCHCHCH]", "formula": "SiC6H9", "face": "ScSi(010)", "about": "Part of a network of reactions for the thermal atomic layer deposition of ScSi on itself. The slab was cut from the crystal at rev-vdW-DF2's lattice (a = 3.975, b = 9.870, c = 3.658 Å), and is 7.6 Å thick, with its lowest 50% of atoms held and Sc and Si outermost. In rev-vdW-DF2 it had the lowest surface energy of 26 endings of 9 low-index faces that aren't polar, each in its smallest cell, at chemical potentials midway between those of the film's equilibria with its two neighbouring solids. In rev-vdW-DF2's tests of this slab with Cl, CO and an adatom, a finer k-mesh than the energies' moved an energy of adsorption by up to 0.01 eV (0.6%), a wider cell (where the site was the same) by 0.007 eV (0.3%), and more held layers by 0.02 eV (1.1%), where the percentages are of those energies' mean size. Its low work function can bring the program's warning of density in the vacuum, but 7.5 Å more vacuum moved the energies of HN(CH₃)₂, CH₃ and Br by at most 0.001 eV (0.1% of their binding).", "method": "Plane-wave PAW DFT. rev-vdW-DF2 made the structures and vibrations, from starts that learned potentials proposed, and r²SCAN+rVV10, optB88-vdW and RPBE are single points on those structures. optB88-vdW is close kin to rev-vdW-DF2, so their agreement shows little, and RPBE has no dispersion, so it binds large fragments too weakly. A star marks what is adsorbed. Each fragment is alone in its cell on a clean face, where a film that grows is crowded and rough. Energies are electronic, with no zero-point energy unless they say so. The slab is Sc32Si32, with its lowest 32 atoms held, in a cell of 1.16 nm² by 25 Å, with a dipole correction. Its k-mesh is 2×2 shifted for structures and 3×3 for energies, which are extrapolated from a Gaussian smearing of 0.2 eV. Each energy had a search for lower electronic states. rev-vdW-DF2's also tested for a magnet, and the other methods have spin only where it found one. Free molecules and solids were relaxed in rev-vdW-DF2 too, in cells and meshes of their own, and each method has one cutoff for them and the slab. Atoms count as bonded within 1.22 times the sum of their covalent radii plus 0.1 Å, and hollows of different stacking aren't told apart. Wavenumbers are with the slab held still, so by the reduced mass the stretch of a bond to one of its atoms is too low, by up to about half where that atom is much the lighter.", "search": "The learned potential PET-MAD relaxed 112 starts, which were made by docking it at random sites. It then tried 96 changes to the lowest. Another learned potential relaxed 144 more starts. DFT relaxed 5 of the proposed structures.", "known_errors": ["Against 9 binding energies of H, O and small molecules on Ru, Rh and Ir, derived from measurements, the mean absolute error was 0.33 eV (29% of the mean size) in rev-vdW-DF2, 0.49 (43%) in r²SCAN+rVV10, 0.33 (29%) in optB88-vdW and 0.29 (25%) in RPBE. In rev-vdW-DF2, all of them were too strong. RPBE's error is mostly that of NH₃ and two alkanes, which it binds too weakly or not at all. In rev-vdW-DF2, 7 differences between them of over 0.2 eV (0.61 on average) were 25% off, and 100% had the right sign. So rev-vdW-DF2 missed our pass mark (0.2 eV and 25%, with differences under 50% off and 85% right in sign). Trends between faces are barely tested. No measured case had a halogen, a precursor or a large ligand, or was on Mo or a compound.", "A random 75 early fragments were searched again, about three times as hard and from another seed. In rev-vdW-DF2 that found a state over 0.1 eV lower (3% of a mean formation energy) in 6 of them, by at most 0.8 eV. The larger ones among them had had about 50 to 65 starts on PET-MAD, where later ones have 112."], "first_starts_that_became_something_else_on_PET-MAD": {"cyclo[C(CH3)CH(SiH2)CHCHCH]*": 9, "(MeCp)* + SiH2*": 7, "[CH3][C]12[CH][CH][CH][CH]1[SiH2]2*": 2, "cyclo[C(CH3)(SiH)CHCHCHCH]* + H*": 1, "others": 1}, "formation_energy_eV": {"reaction": "6 CH4(g) + SiH4(g) → cyclo[C(CH3)(SiH2)CHCHCHCH]* + 9.5 H2(g)", "rev-vdW-DF2": 4.76, "r²SCAN+rVV10": 5.57, "optB88-vdW": 4.64, "RPBE": 6.86, "range": "2.22 eV, 41% of their mean size (0.93 eV without RPBE)", "signs": "agree"}, "in_rev-vdW-DF2": {"bonded": "Si to 2 Sc; H to 1 Sc; C to 1 Sc (×2)", "bonds_to_the_slab_Å": {"Si6–Sc(s)": [2.79, 2.97], "H8–Sc(s)": [2.08], "C11–Sc(s)": [2.61], "C13–Sc(s)": [2.62]}, "own_bonds_Å": {"C1–C5": 1.56, "C5–Si6": 1.99, "Si6–H7": 1.52, "Si6–H8": 1.57, "C5–C9": 1.5, "C9–C11": 1.37, "C11–C13": 1.46, "C5–C15": 1.5, "C13–C15": 1.37}, "bader_charge_e": -0.92, "bader_charges_e": {"C1": 0.04, "C5": -0.49, "Si6": 1.32, "C9": -0.09, "C11": -0.17, "C13": -0.17, "C15": -0.1}, "work_function_eV": {"clean": 2.93, "with_it": 3.16}, "d_band_centre_of_the_bonded_atoms_when_clean_eV": 1.38, "largest_move_of_a_slab_atom_Å": 0.11, "wavenumbers_cm-1": "62 65 78 106 136 160 203 246 277 293 328 381 442 544 574 698 705 724 764 794 801 845 862 865 943 979 997 1039 1047 1083 1101 1161 1250 1335 1355 1421 1434 1441 1478 1733 1981 2928 2998 3004 3020 3022 3095 3102", "poses_and_their_eV_above_it_on_the_structures_mesh": [["Si to 2 Sc; H to 1 Sc; C to 1 Sc (×2)", 0.0], ["Si to 2 Sc and 1 Si; H to 1 Sc (×2); C to 2 Sc; C to 1 Sc (×3)", 0.07], ["Si to 2 Sc; H to 1 Sc; C to 1 Sc (×2)", 0.18], ["Si to 2 Sc and 1 Si; H to 1 Sc (×2); C to 1 Sc (×4)", 0.25], ["Si to 2 Sc and 1 Si; H to 1 Sc (×2); C to 1 Sc (×4)", 0.29]], "structure_Å": "C1 0.00 0.00 4.72; H2 0.71 -0.63 5.28; H3 -1.02 -0.29 5.00; H4 0.14 1.05 5.03; C5 0.22 -0.16 3.19; Si6 -1.14 0.98 2.30; H7 -1.85 1.59 3.50; H8 -0.23 2.25 2.10; C9 1.64 0.17 2.86; H10 2.08 1.15 3.05; C11 2.32 -0.96 2.49; H12 3.40 -1.07 2.35; C13 1.38 -2.08 2.47; H14 1.67 -3.12 2.31; C15 0.14 -1.61 2.83; H16 -0.76 -2.22 2.99; Sc(s) -2.49 0.00 0.06; Sc(s) -0.07 2.63 0.06; Sc(s) 2.83 -0.06 0.10; Sc(s) 0.43 -2.67 0.09"}, "run_times": ["a search for a fragment's poses with the learned potential PET-MAD (80 atoms): 776 s on 16 vCPUs (Intel Xeon).", "relaxations with a learned potential, and not DFT (80 atoms): 27 s on one shared H100.", "rev-vdW-DF2 relaxation of a slab, 6 runs (64 to 80 atoms): 66 to 291 s each on 16 vCPUs (AMD EPYC, Intel Xeon).", "rev-vdW-DF2 single point on a slab, with a search for lower electronic states, 4 runs (64 to 80 atoms): 26 to 761 s each on 16 vCPUs (AMD EPYC, Intel Xeon).", "r²SCAN+rVV10 single point on a slab, with a search for lower electronic states, 2 runs (64 to 80 atoms): 99 to 123 s each on 16 vCPUs (AMD EPYC).", "optB88-vdW single point on a slab, with a search for lower electronic states, 2 runs (64 to 80 atoms): 34 to 291 s each on 16 vCPUs (AMD EPYC, Intel Xeon).", "RPBE single point on a slab, with a search for lower electronic states, 2 runs (64 to 80 atoms): 35 to 48 s each on 16 vCPUs (AMD EPYC, Intel Xeon).", "rev-vdW-DF2 force constants of an adsorbate by finite differences in the DFT code, 3 runs (80 atoms): 347 to 583 s each on 16 vCPUs (AMD EPYC, Intel Xeon)."]}